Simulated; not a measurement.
{"formula": "SrHgUBr6", "space_group": "P-31c", "property": "magnetic ordering temperature, exchange couplings and magnons", "method": {"name": "r²SCAN+rVV10 fit to collinear orders' energies, with a classical Monte Carlo", "program": "The DFT code and UppASD 6.0.2", "known_error": "Our tests had too few crystals with such spins to give its error."}, "notes": ["These values belong to the calculated collinear order, which may well not be the real one, and another order would have others.", "The couplings are from the energies of collinear orders, with the relaxed crystal held. 9 runs were made, in cells of up to 36 atoms. The k-meshes have 16 to 48 points.", "The Curie–Weiss temperature is much rougher than an ordering temperature, and can have the wrong sign where couplings compete.", "With the same couplings, quantum spins S would have mean-field and Curie–Weiss temperatures (S + 1)/S times as large as these classical ones.", "The remaining notes are on the crystal's structure and ground state.", "A partly filled 5f shell has several states in r²SCAN, and a calculation can end in one that is up to 0.1 eV per atom above the lowest, with another gap and another ranking of the magnetic orders.", "The ground state's moments on uranium are the spins alone, without the orbital moments that spin–orbit coupling brings. The real moments on uranium, and their order, may be quite different, or they may vanish.", "r²SCAN puts the filled 5f levels of uranium too high and the empty ones too low, so the real gap may be much wider than r²SCAN's, as it was by 1.5 to 2 eV in our tests of three dioxides.", "The ground state's two gaps alone don't show whether spin–orbit coupling has inverted the bands.", "With spin–orbit coupling a gap in r²SCAN+rVV10 is usually too narrow, unless the bands are inverted, so it needn't be nearer the real one than the gap without.", "r²SCAN+rVV10 can choose the wrong magnetic order, or give one to a crystal that really has none."], "caution": "The crystal's structure or ground state is in some doubt; see the notes after the results.", "structure": {"cell": {"a": 7.704, "c": 13.936}, "sites": [["Sr", "2c", "1/3", "2/3", 0.25], ["Hg", "2b", 0, 0, 0], ["U", "2d", "2/3", "1/3", 0.25], ["Br", "12i", 0.025, 0.398, 0.6299]], "relaxed_in": "r²SCAN+rVV10", "starting_structure": "a calculated one from the Alexandria database"}, "values": {"curie_temperature_K": null}, "ground_state": {"method": "r²SCAN+rVV10", "program": "dft", "energy_above_hull_meV_per_atom": 111, "magnetic_order": "ferromagnetic", "kind_of_order_is_decided_in_this_method": false}, "notes_on_the_results": {"notes": ["Because of the f moments of U, none of the figures below is given as a value.", "They are fitted to E = −Σ J e·e over pairs of unit vectors, so a positive J favours parallel spins. There are 2 couplings, out to 8.3 Å, which take in those of longer bonds. The fit misses the energies by 0.04 meV per spin, where those energies span 0.79 meV per spin. So large a misfit could hide weak couplings that matter, so the results are rough. The spins are U 2.0 μB, by the orders' net moments. Spin–orbit coupling is left out, and the functional describes the f moments of U badly, so what follows may be far from the truth. One of the orders lies 0.16 meV per spin below the calculated order.", "The chief couplings in meV, each with the first atom's number of such neighbours: U–U +0.16 (6 at 7.70 Å), −0.03 (6 at 8.27 Å).", "All of one atom's couplings add up to: U +0.77 meV.", "Cooled in UppASD, the model ends in another collinear order, 0.18 meV per spin below this order. That gain is 32.2% of the cooled state's energy. In that state the U–U pairs at 8.27 Å that are parallel in this order have a mean cosine of −1.00.", "In a classical Monte Carlo (UppASD) the cooled state orders at 3.2 K, against 4.4 K in mean field. That state isn't the collinear order that was calculated. The Curie–Weiss temperature is +3.0 K for these classical spins.", "The remaining notes are on the crystal's structure and ground state.", "The crystal's relaxation moved far from the starting structure.", "The crystal's strongest bonds, judged by their lengths, formed layers before its relaxation, and now form a three-dimensional network.", "The magnetic order is undecided, since the lowest states are too close to rank with confidence. The spins lie 7.7 Å or more apart and hardly couple, so they would be paramagnetic at all but the lowest temperatures.", "The gap depends on the order: in r²SCAN+rVV10 and on the same k-points, another state, with opposed spins and no net moment, has a gap that is 0.06 eV wider."]}, "run_times": {"this_property": ["r²SCAN+rVV10 single point, 9 runs (spin-polarised): from 17 s (18 atoms, 48 k-points) to 87 s (36 atoms, 16 k-points) on 16 vCPUs, summing to 6.8 min.", "UppASD, classical Heisenberg Monte Carlo temperature scan with the model's ground state (2 spins and 12 couplings per cell, supercells of some thousands of spins): 21 s on 16 vCPUs (AMD EPYC).", "Together these used 1.9 vCPU-hours."]}}